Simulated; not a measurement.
{"formula": "W7MoSe16", "space_group": "P-6m2", "property": "point defect", "of": {"defect": "Se on Mo's site"}, "method": {"name": "r²SCAN+rVV10 supercell at one k-point, searched from several starting structures in PBEsol, corrected for its size, and set against HSE06's band edges", "program": "VASP 6.6.1, with our DFT code for the band edges and the permittivity, and pydefect 0.10.1 for the correction", "known_error": "This sort of defect wasn't checked systematically, but donors' levels deeper than 0.1 eV were 0.4 eV from measured ones on average, and anion vacancies' 0.6 eV; formation energies were 0.5 eV off for Schottky and Frenkel pairs, nearly all in halides, and a like calculation of neutral oxygen vacancies was 0.8 eV off."}, "notes": ["Charges from +2 to −2 were calculated, in a supercell of 72 atoms whose images lie 11.4 Å apart. There, at one mean-value k-point, away from Γ, VASP relaxed 17 defect structures with PBEsol, and then, with r²SCAN+rVV10, the best at each charge that the defect held. A relaxation stops, often at its first step in the second functional, once it is predicted to gain under 4 meV more in the first or 8 meV in the second, and that gain is counted. One that runs out of steps may have up to 50 meV left. The size correction (after Kumagai and Oba) uses a static permittivity of 6.4 to 14.8 by axis."], "caution": "Some of these results are doubtful; see the notes after them.", "structure": {"cell": {"a": 6.602, "c": 13.143}, "sites": [["W", "1a", 0, 0, 0], ["W", "3j", 0.5, 0.5, 0], ["W", "3k", 0.8327, 0.1673, 0.5], ["Mo", "1d", "1/3", "2/3", 0.5], ["Se", "2g", 0, 0, 0.3737], ["Se", "2h", "1/3", "2/3", 0.1267], ["Se", "6n", 0.5001, 0.4999, 0.3734], ["Se", "6n", 0.8333, 0.1667, 0.1267]], "relaxed_in": "r²SCAN+rVV10", "starting_structure": "an ordered model of a disordered alloy, made by putting other elements into a structure from the Materials Project or the Crystallography Open Database and relaxing it with the learned potential PET-OMat"}, "values": {"host_band_gap_eV": 1.48, "stable_charges": [1, 0, -1, -2], "transition_levels": [{"charges": "+1/0", "above_valence_band_eV": 0.08, "below_conduction_band_eV": 1.41}, {"charges": "0/-1", "above_valence_band_eV": 0.88, "below_conduction_band_eV": 0.6}, {"charges": "-1/-2", "above_valence_band_eV": 1.35, "below_conduction_band_eV": 0.13}], "formation_energy_with_fermi_level_at_valence_band_top_eV": {"+1": 2.83, "0": 2.91, "-1": 3.79, "-2": 5.14}, "formation_energy_with_fermi_level_in_mid_gap_eV": 2.91, "growth_for_these_energies": {"favours_the_defect": "most", "chemical_potentials_from_elements_at_0_K_eV": {"Se": 0.0, "Mo": -2.28}, "in_equilibrium_with": ["elemental Se", "solid WSe₂ from the Materials Project"]}, "opposite_growth": {"chemical_potentials_from_elements_at_0_K_eV": {"Se": -0.92, "Mo": -0.44}, "in_equilibrium_with": ["elemental W", "solid W₂MoSe₆ from our own calculations"], "adds_to_formation_energy_eV": 2.76}, "unpaired_electrons": {"+1": 1, "0": 0, "-1": 1, "-2": 0}, "capture_of_a_carrier": {"charge_before": -1, "captures": "hole", "zero_phonon_line_eV": 0.88, "relaxation_energy_eV": 0.03, "mean_phonon_energy_meV": null, "huang_rhys_factor": null, "classical_barrier_to_nonradiative_capture_eV": null, "emission_peak_if_radiative_eV": 0.85, "emission_width_at_300_K_eV": 0.1}}, "ground_state": {"method": "r²SCAN+rVV10", "program": "our DFT code", "energy_above_hull_meV_per_atom": 0, "magnetic_order": "none"}, "notes_on_the_results": {"notes": ["Aligned by the mean electrostatic potential, HSE06's valence-band top lies 0.19 eV below r²SCAN+rVV10's, and its conduction-band bottom 0.20 eV above r²SCAN+rVV10's, whose gap is 1.09 eV with the supercell's settings. These values leave out spin–orbit coupling, which narrows the ground state's gap by 0.07 eV. Unless it is said below, a deep level stays put while those edges move, so its depth changes by that edge's shift.", "At a charge of +1, with one unpaired electron and 72% of the atoms' spin on four W, it has 4 Se at 2.54 Å and 2 W at 2.78 to 2.81 Å, where Mo had 6 Se at 2.53 Å (of which 2 Se are now 3.14 to 3.21 Å away), and lies 0.7 Å off the site. At a charge of 0, it has 4 Se at 2.54 Å and 2 W at 2.74 Å, where Mo had 6 Se at 2.53 Å (of which 2 Se are now 3.17 to 3.20 Å away), and lies 0.8 Å off the site. At a charge of −1, with one unpaired electron and 67% of the atoms' spin on two W, it has 4 Se at 2.54 Å and 2 W at 2.76 Å, where Mo had 6 Se at 2.53 Å (of which 2 Se are now 3.18 Å away), and lies 0.8 Å off the site. At a charge of −2, it has 6 Se at 2.49 to 2.95 Å and 2 W at 2.68 Å, where Mo had 6 Se at 2.53 Å, and lies 0.7 Å off the site.", "At a charge of −1 the defect can capture a hole from the valence-band top, which frees 0.88 eV. The atoms then move, by 1.2 amu^½ Å in mass-weighted distance, and give 0.03 eV to phonons, so the emission peaks at 0.85 eV. They relax too little within the cell for the phonons' energy to be told from noise, but by a classical estimate the band is 0.10 eV wide at half its height at 300 K. As it came, that energy is 26 meV, for a Huang–Rhys factor of 1.2, which is only for information. The two states' parabolas cross 5.5 eV up, which is the classical barrier to capture without light. Any error in HSE06's gap passes into these energies. With so little relaxation the barrier can't be told from noise either. In our tests in GaN, this method's emission peaks were 0.15 to 0.9 eV too low.", "That near the conduction-band bottom, and at so high a charge, (−1/−2) may not lie in the gap at all, given the error of the correction for the cell's size.", "With the Fermi level at the valence-band top, the formation energy is 3.97 eV at a charge of +2. By these runs that charge is never stable, and in a larger cell the defect may not keep it.", "The level (+1/0) lies inside r²SCAN's own valence band, and would leave the gap if it moved with that edge to HSE06's. The level (−1/−2) lies inside r²SCAN's own conduction band, and would leave the gap if it moved with that edge to HSE06's. The level (+1/0) lies so near the valence-band top that the charge +1 may not be stable. Only the nearest neighbours are listed, so longer bonds may be left out.", "The remaining notes are on the crystal's structure and ground state.", "At its size, the gap in r²SCAN+rVV10 is typically 20 to 40% too narrow, by our tests, and can be under half the real one."]}, "run_times": {"this_property": ["Our DFT code, r²SCAN single point, 2 runs (24 atoms): 18 s (32 k-points) and 41 s (108 k-points) on 4 vCPUs (AMD EPYC 9R45).", "Our DFT code, r²SCAN single point with band energies (24 atoms, 32 k-points, bands at 40 k-points): 27 s on 16 vCPUs (AMD EPYC).", "Our DFT code, r²SCAN single point with band energies, 3 runs (24 atoms): from 33 s (32 k-points, bands at 8 k-points) to 36 s (75 k-points, bands at 4 k-points) on 4 vCPUs (AMD EPYC), summing to 1.7 min.", "Our DFT code, HSE06 single point with band energies (24 atoms, 32 k-points, bands at 2 k-points): 2.4 min on 32 vCPUs (AMD EPYC).", "Our DFT code, r²SCAN DFPT Γ-point phonons, permittivity and Born charges with their ground state (24 atoms, 75 k-points, further k-points of its own for the field's response): 4.9 min on 16 vCPUs (AMD EPYC).", "pydefect, finite-size charge corrections, 17 runs: 2 to 3 s each on 4 vCPUs (AMD EPYC), summing to 39 s.", "Its runs, timed or not, include those on the perfect crystal, and any on an element, but not those behind its hull of competing phases."]}}